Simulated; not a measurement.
{"formula": "Gd3Bi2O8", "space_group": "Cm", "property": "relaxed structure and formation energy", "method": {"name": "r²SCAN", "program": "dft", "known_error": "On oxides and halides in our tests, it missed measured formation enthalpies by 0.07 eV per atom and volumes by 1% on average. Its competing phases and elements may have used any of our builds. Put on one zero, their energies agreed within 0.13 meV per atom in nine of ten, but about one magnetic run in fifty ended in another state."}, "notes": ["A learned potential took the relaxation's first steps, and DFT finished it. No distortion of lower symmetry was looked for, except any that an order of spins or orbitals brings, so the crystal may be unstable against one.", "The values with spin–orbit coupling rest on a further run, with no atom moved and the spins started along c. All the others leave it out. In our tests on four compounds of Pb, formation energies lay 0.12 eV per atom below measured enthalpies on average without the coupling, and 0.03 below with it.", "The hull is built from a list of measured and predicted phases of these elements, in the same method. Most of those were relaxed by a learned potential and then loosely by DFT, which in a few left the potential's cell as it was.", "Without spin–orbit coupling, which lowers free atoms of Tl, Pb, Bi and Po, the cohesive energy is too high.", "A label such as Gd1 counts that element's sites, in the structure's order.", "The formation energy is relative to ferromagnetic hcp Gd, rhombohedral Bi and O₂ molecules.", "Our list of phases has no other structure of this formula, so none was compared.", "The relaxed crystal is itself among the listed phases, one from the Materials Project.", "Its gap is called direct or indirect in the zone of the magnetic cell, which is twice as large as the crystal's primitive cell and folds its bands.", "r²SCAN can choose the wrong magnetic order, or give one to a crystal that really has none."], "caution": "Some of these results are doubtful; see the notes after them.", "values": {"formation_energy_eV_per_atom": -2.597, "energy_above_hull_meV_per_atom": 98, "cohesive_energy_eV_per_atom": 5.62, "band_gap_eV": 0.09, "gap_is_direct": false, "least_direct_gap_eV": 0.26, "density_g_per_cm3": 8.34, "volume_Å3_per_atom": 15.59, "magnetic_order": "antiferromagnetic", "kind_of_order_is_decided_in_this_method": true, "net_moment_μB_per_formula_unit": 0.0, "formation_energy_with_spin_orbit_eV_per_atom": -2.523, "band_gap_with_spin_orbit_eV": 0.1, "dimensions_of_bonding": 3, "is_polar": true, "nearest_neighbours_Å": {"Gd–O": 2.17, "Bi–O": 2.18}, "neighbours": {"Gd1 and Gd3": "7 O at 2.30 to 2.51 Å", "Gd2": "6 O at 2.17 to 2.47 Å", "Bi1": "6 O at 2.21 to 2.56 Å", "Bi2": "6 O at 2.18 to 2.32 Å [BiO₆ octahedron, angles 72 to 109°]", "O1": "3 Gd (2 at 2.34 and 1 at 2.40 Å) and 1 Bi at 2.39 Å", "O2 and O8": "2 Bi at 2.21 to 2.32 Å and 2 Gd at 2.34 to 2.51 Å", "O3": "3 Bi (2 at 2.29 and 1 at 2.56 Å) and 1 Gd at 2.44 Å", "O4, O6 and O7": "3 Gd at 2.30 to 2.44 Å and 1 Bi at 2.18 to 2.35 Å", "O5": "3 Gd (2 at 2.17 and 1 at 2.37 Å) and 1 Bi at 2.55 Å"}, "shortest_distances_of_other_pairs_Å": {"Gd–Bi": 3.61, "Gd–Gd": 3.66, "Bi–Bi": 3.73}, "lowest_mixture_of_other_formulas": [{"formula": "Gd3Bi5O12", "space_group": "I-43m", "share_of_atoms": 0.462, "formation_energy_eV_per_atom": -2.237, "structure_is_by_analogy": true}, {"formula": "Gd3BiO7", "space_group": "P-1", "share_of_atoms": 0.423, "formation_energy_eV_per_atom": -2.914, "structure_is_by_analogy": true}, {"formula": "Gd2O3", "space_group": "Ia-3", "share_of_atoms": 0.115, "formation_energy_eV_per_atom": -3.722, "structure_is_from": "the Materials Project"}], "energy_above_that_mixture_meV_per_atom": 98}, "structure": {"cell": {"a": 13.106, "b": 3.735, "c": 9.614, "beta": 120.55}, "sites": [["Gd", "2a", 0, 0, 0], ["Gd", "2a", 0.1675, 0, 0.7516], ["Gd", "2a", 0.5544, 0, 0.374], ["Bi", "2a", 0.3813, 0, 0.6203], ["Bi", "2a", 0.7773, 0, 0.1812], ["O", "2a", 0.1714, 0, 0.5049], ["O", "2a", 0.1973, 0, 0.0166], ["O", "2a", 0.3558, 0, 0.3378], ["O", "2a", 0.3719, 0, 0.8584], ["O", "2a", 0.5814, 0, 0.6367], ["O", "2a", 0.6045, 0, 0.1678], ["O", "2a", 0.9485, 0, 0.1954], ["O", "2a", 0.9749, 0, 0.7411]], "relaxed_in": "r²SCAN", "before_relaxation": {"source": "a calculated one from the Materials Project", "space_group": "Cm", "cell": {"a": 13.179, "b": 3.798, "c": 9.635, "beta": 120}, "sites": [["Gd", "2a", 0, 0, 0], ["Gd", "2a", 0.1695, 0, 0.7546], ["Gd", "2a", 0.5556, 0, 0.3766], ["Bi", "2a", 0.3811, 0, 0.6173], ["Bi", "2a", 0.777, 0, 0.184], ["O", "2a", 0.1763, 0, 0.5063], ["O", "2a", 0.1894, 0, 0.0113], ["O", "2a", 0.3623, 0, 0.3528], ["O", "2a", 0.3733, 0, 0.863], ["O", "2a", 0.5881, 0, 0.6426], ["O", "2a", 0.6006, 0, 0.1664], ["O", "2a", 0.9537, 0, 0.2052], ["O", "2a", 0.9727, 0, 0.7362]]}}, "notes_on_the_results": {"notes": ["Through its 7 O, Gd1 shares edges with 5 Gd and 4 Bi, and corners with 2 Gd and 1 Bi. Through its 6 O, Gd2 shares edges with 3 Gd and 3 Bi, and corners with 4 Gd (Gd–O–Gd 119 to 124°) and 2 Bi. Through its 7 O, Gd3 shares edges with 6 Gd and 3 Bi, and corners with 3 Bi. Through its 6 O, Bi1 shares edges with 6 Gd, and corners with 2 Gd and 4 Bi (Bi–O–Bi 115 to 118°). Through its 6 O, Bi2 shares edges with 4 Gd and 2 Bi, and corners with 4 Gd and 2 Bi (Bi–O–Bi 118°).", "Spin–orbit coupling changes the gap by at most a third, and on average narrows the direct gaps by under a third of the least one, so the bands are taken not to be inverted by it. Its band edges weren't searched for again with spin–orbit coupling, so its gap with that may be too wide.", "In r²SCAN, a gap as narrow as this crystal's is often half the real one, or less."]}, "run_times": {"relaxation_and_ground_state": ["The learned potential PET-OMat, first guess at the structure, which DFT may not use (13 atoms): 9 s on 4 vCPUs (Intel Xeon).", "r²SCAN single point (13 atoms, 48 k-points, spin-polarised): 26 s on 4 vCPUs (Intel Xeon).", "r²SCAN single point, 31 runs (spin-polarised): from 11 s (13 atoms, 144 k-points, light settings) to 3.3 min (26 atoms, 270 k-points) on 16 vCPUs (AMD EPYC), summing to 17 min.", "r²SCAN relaxation (13 atoms, 200 k-points, spin-polarised, 8 steps): 44 s on 16 vCPUs (AMD EPYC).", "r²SCAN single point with band energies, 4 runs (26 atoms, spin-polarised): from 43 s (36 k-points, bands at 14 k-points) to 2.6 min (270 k-points, bands at 180 k-points) on 16 vCPUs (AMD EPYC), summing to 7.1 min.", "r²SCAN+SOC single point with band energies (26 atoms, 36 k-points, bands at 14 k-points): 8.4 min on 16 vCPUs (AMD EPYC).", "Together these used 8.9 vCPU-hours."]}}